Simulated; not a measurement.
{"formula": "KAl3(SO4)2(OH)6", "space_group": "R-3m", "property": "sound speeds, the Debye temperature, and rough estimates of the thermal conductivity", "method": {"name": "Christoffel's equation for sound, starting from the crystal as relaxed in BLYP", "program": "dft", "run_in": "BLYP", "by_quantity": ["Debye temperature, longitudinal speed of sound, transverse speed of sound: BLYP, from the elastic constants"], "in_general": "The elastic constants, from strained cells in the ground state's own method, give the speeds and the Debye temperature. Cahill's model gives the conductivity of a glass, and Slack's formula a rough one for the crystal, with no scattering calculated and the anharmonicity guessed from Poisson's ratio. In our test on 51 measured crystals, with r²SCAN's elastic constants, Slack's was typically off by a factor of 2.6, either way. The ground state's own program gives the stresses. Our own scripts fit the elastic constants to them, and apply the published formulas."}, "structure": {"cell": {"a": 7.117, "c": 18.109}, "sites": [["K", "3a", 0, 0, 0], ["Al", "9d", 0.5, 0, 0.5], ["H", "18h", 0.1395, 0.8605, 0.5539], ["S", "6c", 0, 0, 0.2991], ["O", "6c", 0, 0, 0.3803], ["O", "18h", 0.1149, 0.8851, 0.7299], ["O", "18h", 0.1261, 0.8739, 0.1405]], "relaxed_in": "BLYP", "starting_structure": "a measured one from the Crystallography Open Database"}, "values": {"longitudinal_sound_speed_of_a_polycrystal_in_km/s": 6.13, "shear_sound_speed_of_a_polycrystal_in_km/s": 3.86, "Debye_mean_of_the_sound_speeds_in_km/s": 4.1, "highest_sound_speed_in_any_direction_in_km/s": 7.65, "lowest_sound_speed_in_any_direction_in_km/s": 3.33, "acoustic_impedance_of_a_polycrystal_in_MRayl": 15.9, "Debye_temperature_from_the_elastic_constants_in_K": 563, "least_lattice_thermal_conductivity_at_300_K_by_Cahill's_model_in_W/(m_K)": 1.34, "lattice_thermal_conductivity_at_300_K_by_Slack's_formula_in_W/(m_K)": 5.6}, "notes_on_the_results": {"notes": ["Sound, from the elastic constants by the DFT code's BLYP: in a polycrystal 6.13 km/s lengthwise and 3.86 in shear, from a bulk modulus of 46.0 GPa, a shear modulus of 38.7 GPa and a density of 2.60 g/cm³. Its acoustic impedance is 15.9 MRayl.", "The three waves' speeds in km/s are 7.65, 4.70 and 3.33 along a; 4.30, 3.33 and 3.33 along c. Over all directions they range from 3.33 to 7.65.", "Debye temperature: 563 K, from a mean speed of 4.10 km/s, which is over the single crystal's directions and weights the slowest waves most.", "Cahill's model gives 1.34 W/(m K) at 300 K for the conductivity that its lattice would have as a glass, which is roughly the least that it could have.", "Slack's formula gives 5.6 W/(m K) at 300 K, for 26 atoms in the primitive cell and a Grüneisen parameter of 1.18, which is only guessed from Poisson's ratio, 0.17. No scattering of phonons was calculated."]}, "run_times": {"this_calculation": ["BLYP relaxation in a fixed cell for the elastic constants, 4 runs (26 atoms, 4×4×4 k-mesh): from 9 s (5 steps) to 12 s (6 steps) on 16 vCPUs, summing to 40 s.", "BLYP relaxation in a fixed cell for the elastic constants (26 atoms, 4×4×4 k-mesh, 1 step): 6 s on 4 vCPUs (AMD EPYC).", "Together these used 11 vCPU-minutes."]}}